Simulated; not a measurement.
{"formula": "WCr2Si6", "space_group": "C222", "property": "band gap under pressure", "method": {"name": "r²SCAN, from cells of slightly less and more volume with the shape and atoms relaxed, at 0 K", "program": "dft", "known_error": "In our tests of r²SCAN on nine mostly stiff crystals without moments, the gap's dE/d ln V was on average 1.0 eV from the measured one and its dE/dP 7 meV per GPa, though a soft crystal's error per GPa can be many times that."}, "notes": ["The slopes leave out spin–orbit coupling, which can change them.", "The remaining notes are on the crystal's structure and ground state.", "r²SCAN puts the magnetic metals Cr, Fe and Co too low in energy beside many of their compounds, so one that has been made can seem unstable, most of all where that element is among its competing phases.", "In an intermetallic compound, boride, carbide or silicide of a transition metal, the gap in r²SCAN can be too wide as well as too narrow."], "caution": "Some of these results are doubtful; see the notes after them.", "structure": {"cell": {"a": 4.473, "b": 7.699, "c": 6.407}, "sites": [["W", "2a", 0, 0, 0], ["Cr", "4k", 0.25, 0.25, 0.6647], ["Si", "4g", 0, 0.3333, 0], ["Si", "8l", 0.2432, 0.4154, 0.3398]], "relaxed_in": "r²SCAN", "starting_structure": "a calculated one from the Alexandria database"}, "values": {"gap_slope_with_pressure_meV_per_GPa": -0.1, "gap_slope_with_log_volume_eV": 0.02, "least_direct_gap_slope_with_log_volume_eV": -1.22, "hydrostatic_bulk_modulus_GPa": 220}, "ground_state": {"method": "r²SCAN", "program": "dft", "energy_above_hull_meV_per_atom": 57, "band_gap_eV": 0.39, "band_gap_with_spin_orbit_eV": 0.39, "magnetic_order": "none"}, "notes_on_the_results": {"notes": ["With 1% less and more volume (steps of 0.01 in ln V), and the shape and atoms relaxed, the pressure changes by +2.25 and −2.15 GPa, which is a bulk modulus of 220 GPa. Each 1% of volume changes a by 0.36%, b by 0.35% and c by 0.30%.", "The r²SCAN gap changes by 0 meV when squeezed and by 0 meV when stretched, so dE/d ln V is 0.02 eV and dE/dP is −0.1 meV per GPa.", "The least direct gap changes by +12 meV when squeezed and by −12 meV when stretched, so its dE/d ln V is −1.22 eV and its dE/dP is 5.6 meV per GPa.", "A slope of under 1 eV in the volume is within the method's error, so even its sign is unsure."]}, "run_times": {"this_property": ["r²SCAN relaxation in a fixed cell, 6 runs (9 atoms, 360 k-points): from 6 s (1 step) to 15 s (4 steps) on 16 vCPUs, summing to 55 s.", "r²SCAN single point with band energies, 3 runs (9 atoms, 192 k-points, bands at 57 k-points): 15 to 16 s each on 4 vCPUs (Intel Xeon), summing to 46 s.", "Together these used 18 vCPU-minutes."]}}